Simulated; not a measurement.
{"series": "The ions of MnOₙCl, in the gas", "what_changes": "the number of O ligands, n", "about": "These values are gathered from the members' own records, and the series may have further members that aren't given here. A pair of members is compared in the methods that have both. The methods disagree on it if two put it in opposite orders, each by more than any stated margin, and it's otherwise too close to tell if one is within that margin. Signs are counted likewise. A percentage is null where the mean size is within the margin. Agreement between methods doesn't show that they're right.", "quantities": [{"quantity": "the vertical ionisation energy, in eV", "methods_and_checks": ["Single points in PySCF, in a triple-zeta basis with diffuse functions (quadruple zeta for CCSD(T)), on ωB97X-D3(BJ) structures, with a shared spin–orbit shift and, unless the value is vertical, zero-point energy. A member may never have been made. The check that follows covers only the members that are marked as within it. On 24 measured vertical ionisation energies of transition metals' compounds (d⁰ and d¹⁰ halides and oxides, metallocenes and two carbonyls), ωB97M-V is off by a mean of 0.22 eV (2.3%), which passes the limit of 5% that was set beforehand, as do its trends."], "members": [{"member": "MnCl", "ωB97M-V": 7.9, "PBE0-D3(BJ)": 8.01, "r²SCAN-D4": 8.1, "B2GP-PLYP-D3(BJ)": 7.96, "CCSD(T)": 8.03}, {"member": "MnOCl", "note": "In ωB97M-V, MnOCl⁺ at the neutral's structure is a mixture of spins (⟨S²⟩ is 5.12, against 3.75 for a pure quartet), and no energy is corrected for that. In ωB97M-V, MnOCl is a mixture of spins (⟨S²⟩ is 6.78, against 6.00 for a pure quintet), and no energy is corrected for that.", "ωB97M-V": 10.58, "PBE0-D3(BJ)": 10.33, "r²SCAN-D4": 10.01, "B2GP-PLYP-D3(BJ)": 10.72, "CCSD(T)": 10.57}, {"member": "MnO2Cl", "note": "The methods disagree on the spin of MnO2Cl: the singlet is lower in B2GP-PLYP-D3(BJ), by up to 0.93 eV. The relaxed MnO2Cl is taken as the triplet in every method. The double hybrid lies 1.20 eV outside the other functionals' range for this value. Either side may be wrong, as where one determinant describes a species badly. Its own record has more doubts.", "ωB97M-V": 11.41, "PBE0-D3(BJ)": 11.24, "r²SCAN-D4": 10.88, "B2GP-PLYP-D3(BJ)": 12.61, "CCSD(T)": 11.53}, {"member": "MnO3Cl", "note": "ωB97M-V is 0.76 eV from CCSD(T) for this value, so the main value is unsure. CCSD(T) is unsure, since its triples move it by 1.20 eV for this value. Its own record has more doubts.", "ωB97M-V": 12.12, "PBE0-D3(BJ)": 12.03, "r²SCAN-D4": 11.94, "B2GP-PLYP-D3(BJ)": 17.81, "CCSD(T)": 12.88}], "agreement": {"margin": 0.05, "all methods": {"on_each_member's_sign": {"agree": 4, "disagree": 0}, "on_each_pair's_order": {"agree": 6, "disagree": 0}}, "PBE0-D3(BJ) against ωB97M-V": {"on_each_member's_sign": {"agree": 4, "disagree": 0}, "on_each_pair's_order": {"agree": 6, "disagree": 0}, "mean_difference": -0.1, "mean_absolute_difference_as_percent_of_the_mean_size": 1.5, "mean_absolute_difference_in_changes_between_members_as_percent_of_their_mean_size": 8.6}, "r²SCAN-D4 against ωB97M-V": {"on_each_member's_sign": {"agree": 4, "disagree": 0}, "on_each_pair's_order": {"agree": 6, "disagree": 0}, "mean_difference": -0.27, "mean_absolute_difference_as_percent_of_the_mean_size": 3.5, "mean_absolute_difference_in_changes_between_members_as_percent_of_their_mean_size": 19.7}, "B2GP-PLYP-D3(BJ) against ωB97M-V": {"on_each_member's_sign": {"agree": 4, "disagree": 0}, "on_each_pair's_order": {"agree": 6, "disagree": 0}, "mean_difference": 1.77, "mean_absolute_difference_as_percent_of_the_mean_size": 16.9, "mean_absolute_difference_in_changes_between_members_as_percent_of_their_mean_size": 133.1}, "CCSD(T) against ωB97M-V": {"on_each_member's_sign": {"agree": 4, "disagree": 0}, "on_each_pair's_order": {"agree": 6, "disagree": 0}, "mean_difference": 0.25, "mean_absolute_difference_as_percent_of_the_mean_size": 2.4, "mean_absolute_difference_in_changes_between_members_as_percent_of_their_mean_size": 17.2}}}, {"quantity": "the adiabatic ionisation energy, in eV", "methods_and_checks": ["Single points in PySCF, in a triple-zeta basis with diffuse functions (quadruple zeta for CCSD(T)), on ωB97X-D3(BJ) structures, with a shared spin–orbit shift and, unless the value is vertical, zero-point energy. A member may never have been made. Each ion has the lowest form that any start reached. Other isomers weren't searched for, and may lie lower. The check that follows covers only the members that are marked as within it. On 23 measured adiabatic ionisation energies of transition metals' compounds (small oxides, carbonyls, Cp compounds and three monofluorides), ωB97M-V is off by a mean of 0.22 eV (2.9%), which passes the limit of 5% that was set beforehand, as do its trends."], "members": [{"member": "MnCl", "ωB97M-V": 7.76, "PBE0-D3(BJ)": 7.86, "r²SCAN-D4": 7.93, "B2GP-PLYP-D3(BJ)": 7.85, "CCSD(T)": 7.89}, {"member": "MnOCl", "note": "MnOCl⁺ has 1 new O–Cl contact at a bonding distance (1.70 Å). So this value isn't comparable with an intact ion's. The methods disagree on the spin of MnOCl⁺: the quartet is lower in r²SCAN-D4, by up to 0.55 eV. The relaxed MnOCl⁺ is taken as the sextet in every method. In r²SCAN-D4 the adiabatic ionisation energy is above the vertical one, by up to 0.13 eV in electronic energy, which a method's own lowest structures and states couldn't give. These are single points on ωB97X-D3(BJ)'s, so at least one of the two values is poor there. Its own record has more doubts.", "ωB97M-V": 9.89, "PBE0-D3(BJ)": 9.96, "r²SCAN-D4": 10.16, "B2GP-PLYP-D3(BJ)": 9.89, "CCSD(T)": 9.97}, {"member": "MnO2Cl", "note": "The methods disagree on the spin of MnO2Cl: the singlet is lower in B2GP-PLYP-D3(BJ), by up to 0.93 eV. The relaxed MnO2Cl is taken as the triplet in every method. The double hybrid lies 1.14 eV outside the other functionals' range for this value. Either side may be wrong, as where one determinant describes a species badly. Its own record has more doubts.", "ωB97M-V": 11.19, "PBE0-D3(BJ)": 11.06, "r²SCAN-D4": 10.72, "B2GP-PLYP-D3(BJ)": 12.33, "CCSD(T)": 11.31}, {"member": "MnO3Cl", "note": "MnO3Cl⁺ has 1 new O–O contact at a bonding distance (1.26 Å). So this value isn't comparable with an intact ion's. ωB97M-V is 1.69 eV from CCSD(T) for this value, so the main value is unsure. CCSD(T) is unsure, since its triples move it by 1.66 eV for this value. Its own record has more doubts.", "ωB97M-V": 10.45, "PBE0-D3(BJ)": 10.59, "r²SCAN-D4": 11.53, "B2GP-PLYP-D3(BJ)": 15.71, "CCSD(T)": 12.14}], "agreement": {"margin": 0.05, "all methods": {"on_each_member's_sign": {"agree": 4, "disagree": 0}, "on_each_pair's_order": {"agree": 5, "disagree": 1}}, "PBE0-D3(BJ) against ωB97M-V": {"on_each_member's_sign": {"agree": 4, "disagree": 0}, "on_each_pair's_order": {"agree": 6, "disagree": 0}, "mean_difference": 0.045, "mean_absolute_difference_as_percent_of_the_mean_size": 1.1, "mean_absolute_difference_in_changes_between_members_as_percent_of_their_mean_size": 7.7}, "r²SCAN-D4 against ωB97M-V": {"on_each_member's_sign": {"agree": 4, "disagree": 0}, "on_each_pair's_order": {"agree": 5, "disagree": 1}, "mean_difference": 0.263, "mean_absolute_difference_as_percent_of_the_mean_size": 5.1, "mean_absolute_difference_in_changes_between_members_as_percent_of_their_mean_size": 43.8}, "B2GP-PLYP-D3(BJ) against ωB97M-V": {"on_each_member's_sign": {"agree": 4, "disagree": 0}, "on_each_pair's_order": {"agree": 5, "disagree": 1}, "mean_difference": 1.62, "mean_absolute_difference_as_percent_of_the_mean_size": 16.5, "mean_absolute_difference_in_changes_between_members_as_percent_of_their_mean_size": 155.1}, "CCSD(T) against ωB97M-V": {"on_each_member's_sign": {"agree": 4, "disagree": 0}, "on_each_pair's_order": {"agree": 5, "disagree": 1}, "mean_difference": 0.505, "mean_absolute_difference_as_percent_of_the_mean_size": 5.1, "mean_absolute_difference_in_changes_between_members_as_percent_of_their_mean_size": 44.6}}}, {"quantity": "the adiabatic electron affinity, in eV", "methods_and_checks": ["Single points in PySCF, in a triple-zeta basis with diffuse functions (quadruple zeta for CCSD(T)), on ωB97X-D3(BJ) structures, with a shared spin–orbit shift and, unless the value is vertical, zero-point energy. A member may never have been made. Each ion has the lowest form that any start reached. Other isomers weren't searched for, and may lie lower. The check that follows covers only the members that are marked as within it. On 36 measured adiabatic electron affinities of transition metals' compounds (mostly oxides and carbonyls, with only two halides), ωB97M-V is off by a mean of 0.20 eV (9.8%), which passes the limit of 12% that was set beforehand, as do its trends."], "members": [{"member": "MnCl", "ωB97M-V": 1.54, "PBE0-D3(BJ)": 1.21, "r²SCAN-D4": 1.11, "B2GP-PLYP-D3(BJ)": 1.36, "CCSD(T)": 1.41}, {"member": "MnOCl", "note": "In ωB97M-V, MnOCl is a mixture of spins (⟨S²⟩ is 6.78, against 6.00 for a pure quintet), and no energy is corrected for that.", "ωB97M-V": 2.6, "PBE0-D3(BJ)": 2.57, "r²SCAN-D4": 2.71, "B2GP-PLYP-D3(BJ)": 2.81, "CCSD(T)": 2.75}, {"member": "MnO2Cl", "note": "The methods disagree on the spin of MnO2Cl: the singlet is lower in B2GP-PLYP-D3(BJ), by up to 0.93 eV. The relaxed MnO2Cl is taken as the triplet in every method. The methods disagree on the spin of MnO2Cl⁻: the doublet is lower in B2GP-PLYP-D3(BJ), by up to 1.21 eV. The relaxed MnO2Cl⁻ is taken as the quartet in every method. Its own record has more doubts.", "ωB97M-V": 3.62, "PBE0-D3(BJ)": 3.46, "r²SCAN-D4": 3.01, "CCSD(T)": 3.17}, {"member": "MnO3Cl", "note": "ωB97M-V is 1.09 eV from CCSD(T) for this value, so the main value is unsure. CCSD(T) is unsure, since its triples move it by 1.20 eV for this value. Its own record has more doubts.", "ωB97M-V": 4.11, "PBE0-D3(BJ)": 3.94, "r²SCAN-D4": 3.47, "CCSD(T)": 3.02}]}, {"quantity": "the peak of the total cross section for ionisation by electrons, in Å²", "methods_and_checks": ["The binary-encounter-Bethe (BEB) model, on PySCF's Hartree–Fock orbitals with its threshold moved to DFT's ionisation energy, or on G₀W₀'s levels from ωB97X-D3(BJ). Both have core potentials beyond Ne. On 1 measured peak cross section of a transition metal's compound, BEB on Hartree–Fock's levels is off by 0.30 Å² (2.0%), but that is too few to judge."], "members": [{"member": "MnCl", "BEB on Hartree–Fock's levels": 7.12, "BEB on G₀W₀'s levels": 7.56}, {"member": "MnOCl", "note": "In ωB97M-V, MnOCl is a mixture of spins (⟨S²⟩ is 6.78, against 6.00 for a pure quintet), and no energy is corrected for that.", "BEB on Hartree–Fock's levels": 7.4, "BEB on G₀W₀'s levels": 8.41}, {"member": "MnO2Cl", "note": "The methods disagree on the spin of MnO2Cl: the singlet is lower in B2GP-PLYP-D3(BJ), by up to 0.93 eV. The relaxed MnO2Cl is taken as the triplet in every method. In the reference determinant of CCSD(T), MnO2Cl is a mixture of spins (⟨S²⟩ is 2.32, against 2.00 for a pure triplet), which makes CCSD(T) and B2GP-PLYP-D3(BJ) less sure.", "BEB on Hartree–Fock's levels": 8.04, "BEB on G₀W₀'s levels": 9.26}, {"member": "MnO3Cl", "BEB on Hartree–Fock's levels": 8.95, "BEB on G₀W₀'s levels": 10.6}], "agreement": {"BEB on G₀W₀'s levels against BEB on Hartree–Fock's levels": {"on_each_member's_sign": {"agree": 4, "disagree": 0}, "on_each_pair's_order": {"agree": 6, "disagree": 0}, "mean_difference": 1.08, "mean_absolute_difference_as_percent_of_the_mean_size": 13.7, "mean_absolute_difference_in_changes_between_members_as_percent_of_their_mean_size": 62.6}}}, {"quantity": "the mean static electronic polarisability, in Å³", "methods_and_checks": ["ωB97M-V without its VV10 term, in PySCF, with all electrons in x2c-TZVPPall and diffuse functions. The polarisability is the electronic part alone, from the dipole in small static fields. The check that follows covers only the members that are marked as within it. On 16 measured polarisabilities (of hydrides, halides, three metallocenes and OsO4), ωB97M-V is off by a mean of 0.31 Å³ (3.6%), which passes the limit of 6% that was set beforehand, as do its trends."], "members": [{"member": "MnCl", "ωB97M-V": 9.06}, {"member": "MnOCl", "note": "In ωB97M-V, MnOCl is a mixture of spins (⟨S²⟩ is 6.78, against 6.00 for a pure quintet), and no energy is corrected for that.", "ωB97M-V": 6.79}, {"member": "MnO2Cl", "note": "The methods disagree on the spin of MnO2Cl: the singlet is lower in B2GP-PLYP-D3(BJ), by up to 0.93 eV. The relaxed MnO2Cl is taken as the triplet in every method. In the reference determinant of CCSD(T), MnO2Cl is a mixture of spins (⟨S²⟩ is 2.32, against 2.00 for a pure triplet), which makes CCSD(T) and B2GP-PLYP-D3(BJ) less sure.", "ωB97M-V": 7.78}, {"member": "MnO3Cl", "ωB97M-V": 8.41}]}]}